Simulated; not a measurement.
{"series": "Fe on Si's site in different crystals, at a charge of −2, as a scatterer of heat", "what_changes": "the host, in order of its own conductivity", "about": "These values are gathered from the members' own records, and the series may have further members that aren't given here. A pair of members is compared in the methods that have both. The methods disagree on it if two put it in opposite orders, each by more than any stated margin, and it's otherwise too close to tell if one is within that margin. Signs are counted likewise. A percentage is null where the mean size is within the margin. Agreement between methods doesn't show that they're right.", "quantities": [{"quantity": "the thermal resistivity that 1e20 defects per cm³ add at 300 K, in m K/kW", "methods_and_checks": ["Each value is from VASP's force constants in that method, our T-matrix for one defect, and phono3py's Boltzmann equation, with our own sum over the three lowest branches. HSE06 and PBEsol take part of their force constants from r²SCAN, so the three aren't independent. Scattering by free carriers is left out, and for dopants that give them the measured added resistivity is typically four times r²SCAN's. For other impurities r²SCAN's is typically off by a factor of 1.6, either way. Both missed our pass mark of 1.5. Defects nearly always lower the conductivity, so the tally of signs says little here."], "members": [{"member": "ordered SiGe", "r²SCAN": 12.6, "HSE06": 13.2}, {"member": "β-Si3N4", "note": "Our conductivity of pure β-Si3N4 is 1.5 to 2 times the measured one.", "r²SCAN": 9.28, "HSE06": 8.44, "PBEsol": 10.1}], "agreement": {"all methods": {"on_each_member's_sign": {"agree": 2, "disagree": 0}, "on_each_pair's_order": {"agree": 1, "disagree": 0}}, "HSE06 against r²SCAN": {"on_each_member's_sign": {"agree": 2, "disagree": 0}, "on_each_pair's_order": {"agree": 1, "disagree": 0}, "mean_difference": -0.12, "mean_absolute_difference_as_percent_of_the_mean_size": 6.6, "mean_absolute_difference_in_changes_between_members_as_percent_of_their_mean_size": 43.4}}}, {"quantity": "the fall in the conductivity, as a mean over directions, at 300 K with 1e20 defects per cm³, in per cent", "methods_and_checks": ["Each value is from VASP's force constants in that method, our T-matrix for one defect, and phono3py's Boltzmann equation, with our own sum over the three lowest branches. HSE06 and PBEsol take part of their force constants from r²SCAN, so the three aren't independent. Scattering by free carriers is left out, and for dopants that give them the measured added resistivity is typically four times r²SCAN's. For other impurities r²SCAN's is typically off by a factor of 1.6, either way. Both missed our pass mark of 1.5. Defects nearly always lower the conductivity, so the tally of signs says little here."], "members": [{"member": "ordered SiGe", "r²SCAN": 61.7, "HSE06": 63.7}, {"member": "β-Si3N4", "note": "Our conductivity of pure β-Si3N4 is 1.5 to 2 times the measured one.", "r²SCAN": 65.9, "HSE06": 63.6, "PBEsol": 62.5}], "agreement": {"margin": 1.0, "all methods": {"on_each_member's_sign": {"agree": 2, "disagree": 0}, "on_each_pair's_order": {"agree": 0, "disagree": 0, "too_close_to_tell": 1}}, "HSE06 against r²SCAN": {"on_each_member's_sign": {"agree": 2, "disagree": 0}, "on_each_pair's_order": {"agree": 0, "disagree": 0, "too_close_to_tell": 1}, "mean_difference": -0.15, "mean_absolute_difference_as_percent_of_the_mean_size": 3.4, "mean_absolute_difference_in_changes_between_members_as_percent_of_their_mean_size": 102.4}}}, {"quantity": "the guest's mean stiffness against being moved alone, as a change in per cent from that of the atom that it replaces", "methods_and_checks": ["Each value is from VASP's force constants in that method, our T-matrix for one defect, and phono3py's Boltzmann equation, with our own sum over the three lowest branches. HSE06 and PBEsol take part of their force constants from r²SCAN, so the three aren't independent. Scattering by free carriers is left out, and for dopants that give them the measured added resistivity is typically four times r²SCAN's. For other impurities r²SCAN's is typically off by a factor of 1.6, either way. Both missed our pass mark of 1.5."], "members": [{"member": "ordered SiGe", "r²SCAN": -18.0, "HSE06": -23.0}, {"member": "β-Si3N4", "note": "Our conductivity of pure β-Si3N4 is 1.5 to 2 times the measured one.", "r²SCAN": -59.0, "HSE06": -56.0, "PBEsol": -56.0}], "agreement": {"margin": 2.0, "all methods": {"on_each_member's_sign": {"agree": 2, "disagree": 0}, "on_each_pair's_order": {"agree": 1, "disagree": 0}}, "HSE06 against r²SCAN": {"on_each_member's_sign": {"agree": 2, "disagree": 0}, "on_each_pair's_order": {"agree": 1, "disagree": 0}, "mean_difference": -1.0, "mean_absolute_difference_as_percent_of_the_mean_size": 10.4, "mean_absolute_difference_in_changes_between_members_as_percent_of_their_mean_size": 19.5}}}]}